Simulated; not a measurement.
{"material": "amorphous Sb₄₄Te₅₆", "family": "selector and phase-change alloys", "design": {"base": "Te", "second": "Sb", "second_percent": 44, "third": null, "third_percent": 0, "fourth": null, "fourth_percent": 0}, "nominal_atomic_percent": {"Sb": 44.0, "Te": 56.0}, "method": "One cell of this glass, which learned potentials quenched from the melt and DFT then relaxed. One cell's values scatter about the glass's. The melts were cooled under a load, which was chosen to bring six trial glasses near their measured densities. So fast a quench leaves more disorder than a real glass has, and the composition may really crystallise or unmix. VASP then calculated the cells in r²SCAN+rVV10 at one k-point, without spin. A cell counts as relaxed if no force is over 0.15 eV/Å. A learned potential proposes how the ions follow a strain or a field, and directions in which it slides are pinned. That can leave one cell's modulus a fifth too high. The moduli are Voigt's averages, an upper bound. Neighbours are counted within 0.4 Å of the sum of their covalent radii but not across four-membered rings, and their means are over the atoms. The mean bond length averages each kind of bond's median. The formation energy is from the elements' crystals and molecules, whose runs had their own cutoff and k-meshes, with no correction. The electrons' responses are plain r²SCAN's. The spectrum is of independent electrons on a finer mesh, with the empty bands raised by HSE06's shift. Tauc's line is fitted where α is 100,000 to 400,000 per cm. The index is at 1550 nm, from that spectrum alone. The index leaves out the defects' absorption, below the Tauc gap or under 0.25 eV in r²SCAN. A nearly gapless cell's index can be a fifth from the others'.", "check_against_measurements": {"summary": "Against measurements on chalcogenide films and glasses, this method's mean error, and its root-mean-square error in a change, were: density 3% low and 4% (32 cases, and 1 with no value); Young's modulus 14% low and 20% (32 cases); index 7% high and 11% (18 cases); dielectric constant κ 4% high and 24% (8 cases, and 2 with no value); Tauc gap 22% low and 29% (27 cases). Over amorphous materials of all sorts, they were 1% high and 2% for 50 bond lengths, and 1% high and 13% for 53 coordination numbers. Between like materials the Tauc gap did no better than predicting no change. There were too few cases to judge dielectric constant κ. No formation energy or thermal conductivity was compared.", "properties": {"density": {"bar": "met", "least_change_taken_as_resolved": "10%"}, "Young's modulus": {"bar": "missed, with an error in a change of 20%, against a bar of 13% and 44% for predicting no change", "least_change_taken_as_resolved": "22%"}, "refractive index": {"bar": "missed, with an error in a change of 11%, against a bar of 3.5% and 22% for predicting no change", "least_change_taken_as_resolved": "13%"}, "mean bond length": {"bar": "missed, with an error in a change of 2.7% among films, against a bar of 2% and 22% for predicting no change", "least_change_taken_as_resolved": "4%"}, "mean coordination number": {"bar": "missed, with an error in a change of 13% (15% among films), against a bar of 10% and 69% for predicting no change", "least_change_taken_as_resolved": "17%"}}, "failed": {"Tauc gap, between like materials": "an error in a change of 29%, against a bar of 9% and 24% for predicting no change"}}, "atoms_in_the_cell": {"Sb": 44, "Te": 56}, "density_g_per_cm3": 5.9, "youngs_modulus_gpa": 20.133, "mean_coordination": 2.58, "mean_bond_length_angstrom": 2.894, "formation_energy_ev_per_atom": 0.012, "bulk_modulus_gpa": 19.009, "shear_modulus_gpa": 7.606, "failures": [], "structure_from_the_learned_potential": {"cubic_cell_side_angstrom": 14.978, "positions_angstrom": {"Sb": [[4.12, 3.571, 13.109], [5.21, 7.919, 2.839], [6.002, 9.915, 0.787], [9.566, 1.248, 6.925], [6.889, 13.335, 2.91], [0.297, 1.361, 9.845], [1.597, 11.661, 0.404], [1.305, 1.609, 5.484], [6.961, 9.593, 12.011], [6.052, 1.686, 11.846], [1.343, 13.899, 10.982], [0.107, 10.754, 7.892], [6.097, 11.311, 8.774], [2.829, 11.249, 12.777], [4.293, 13.528, 13.833], [13.937, 8.51, 14.836], [5.032, 10.15, 4.71], [5.242, 1.903, 2.052], [9.279, 7.515, 6.217], [10.434, 6.083, 11.453], [2.596, 6.489, 4.78], [11.49, 13.29, 13.073], [5.294, 2.271, 5.862], [11.4, 2.686, 8.841], [7.75, 4.605, 8.169], [10.886, 6.148, 0.802], [13.441, 8.313, 10.855], [7.828, 13.551, 11.087], [12.662, 12.141, 1.617], [1.962, 5.437, 7.5], [12.854, 3.55, 3.989], [7.932, 4.4, 3.786], [6.249, 8.927, 7.146], [10.945, 10.668, 8.367], [8.455, 14.113, 0.562], [0.884, 5.476, 12.932], [12.688, 3.152, 13.168], [3.713, 14.228, 7.526], [1.247, 3.377, 1.412], [0.074, 9.69, 3.597], [12.853, 13.385, 5.641], [13.459, 7.055, 6.45], [10.489, 0.392, 2.292], [5.523, 5.877, 10.102]], "Te": [[10.511, 3.599, 2.136], [9.07, 10.361, 6.185], [9.282, 3.51, 10.529], [9.973, 4.08, 6.379], [6.513, 13.414, 6.961], [12.456, 0.098, 0.181], [2.775, 5.65, 0.104], [14.352, 4.334, 7.02], [14.083, 11.298, 14.05], [14.363, 1.411, 2.862], [12.341, 9.358, 2.277], [4.067, 8.011, 8.896], [0.854, 8.37, 12.401], [0.117, 12.641, 3.273], [12.274, 1.359, 5.805], [13.191, 4.986, 11.032], [11.142, 13.511, 8.019], [8.003, 7.434, 3.241], [4.285, 14.606, 10.962], [0.533, 14.339, 13.604], [13.584, 11.182, 10.283], [6.085, 5.562, 12.85], [6.795, 12.33, 13.492], [12.637, 0.873, 10.835], [5.987, 4.608, 1.635], [11.336, 6.78, 4.423], [4.303, 8.916, 13.32], [1.754, 8.979, 1.364], [4.39, 12.567, 1.755], [10.672, 12.903, 3.82], [9.531, 11.226, 11.024], [6.925, 1.597, 14.68], [6.779, 1.939, 8.371], [0.511, 8.02, 8.562], [11.268, 7.332, 8.448], [9.641, 4.652, 13.781], [0.448, 14.434, 7.686], [2.886, 1.22, 0.662], [2.983, 2.67, 7.719], [12.913, 10.314, 6.065], [7.812, 1.422, 4.245], [0.014, 6.513, 3.693], [5.852, 5.097, 5.856], [0.465, 2.442, 13.312], [2.428, 9.383, 5.593], [8.024, 8.421, 14.34], [10.101, 11.679, 14.932], [8.002, 10.767, 2.763], [13.529, 5.235, 0.253], [3.185, 14.54, 4.742], [7.933, 7.547, 10.122], [2.868, 3.535, 3.857], [11.524, 8.615, 13.111], [3.307, 11.621, 8.635], [9.563, 0.281, 12.507], [2.694, 4.551, 10.837]]}}, "structure_relaxed_by_dft": {"cubic_cell_side_angstrom": 15.211, "positions_angstrom": {"Sb": [[4.237, 3.86, 13.408], [5.223, 8.206, 2.85], [6.22, 10.046, 0.672], [9.766, 1.244, 7.168], [7.201, 13.144, 2.979], [0.26, 1.612, 9.919], [1.632, 11.946, 0.497], [1.276, 1.609, 5.704], [7.133, 9.693, 12.021], [6.071, 1.88, 12.11], [1.445, 14.486, 11.142], [0.137, 10.947, 7.927], [6.13, 11.458, 8.832], [2.904, 11.569, 13.122], [4.488, 13.771, 14.161], [14.101, 8.614, 14.951], [4.928, 10.344, 4.827], [5.363, 2.05, 1.939], [9.46, 7.561, 6.506], [10.617, 6.165, 11.624], [2.677, 6.333, 4.821], [11.77, 13.462, 13.319], [5.541, 2.155, 6.069], [11.638, 2.704, 8.958], [7.81, 4.551, 8.402], [10.851, 6.001, 0.943], [13.805, 8.452, 10.918], [8.0, 13.748, 11.262], [12.825, 12.081, 1.71], [1.983, 5.441, 7.589], [12.918, 3.51, 3.868], [7.996, 4.462, 3.844], [6.197, 9.067, 7.22], [11.164, 10.871, 8.419], [8.669, 14.07, 0.586], [1.06, 5.793, 13.144], [12.766, 3.255, 13.426], [3.804, 14.42, 7.579], [1.252, 3.506, 1.597], [0.167, 9.645, 3.632], [12.999, 13.593, 5.837], [13.642, 7.19, 6.424], [10.652, 0.151, 2.372], [5.553, 6.151, 10.166]], "Te": [[10.503, 3.435, 2.153], [9.154, 10.418, 6.363], [9.501, 3.563, 10.7], [9.948, 4.086, 6.538], [6.498, 13.55, 6.945], [12.674, 15.09, 0.329], [2.763, 5.909, 0.176], [14.556, 4.542, 7.185], [14.349, 11.466, 14.379], [14.592, 1.45, 2.884], [12.609, 9.236, 2.149], [4.123, 8.44, 9.206], [1.046, 8.53, 12.408], [15.171, 12.58, 3.404], [12.348, 1.468, 5.816], [13.352, 5.058, 11.309], [11.387, 13.731, 8.223], [7.901, 7.712, 3.549], [4.373, 14.988, 11.24], [0.391, 14.945, 13.703], [13.947, 11.296, 10.408], [6.117, 5.939, 12.901], [6.899, 12.43, 13.613], [12.87, 0.955, 10.941], [6.142, 4.771, 1.659], [11.377, 6.864, 4.563], [4.389, 9.213, 13.645], [1.84, 9.258, 1.339], [4.653, 12.767, 1.823], [10.825, 13.026, 4.033], [9.582, 11.38, 11.159], [6.968, 1.408, 14.84], [6.936, 1.861, 8.614], [0.539, 8.241, 8.49], [11.572, 7.532, 8.533], [9.764, 4.677, 13.918], [0.387, 14.792, 7.883], [2.959, 1.47, 0.563], [2.96, 2.744, 7.848], [13.043, 10.593, 6.131], [7.842, 1.542, 4.29], [0.103, 6.438, 3.702], [5.897, 4.97, 5.951], [0.373, 2.548, 13.587], [2.391, 9.455, 5.638], [8.209, 8.562, 14.411], [10.249, 11.715, 14.999], [8.624, 10.735, 2.505], [13.514, 5.274, 0.334], [3.012, 14.734, 4.858], [8.101, 7.654, 10.088], [2.968, 3.511, 3.941], [11.816, 8.817, 13.129], [3.339, 11.915, 8.901], [9.756, 0.154, 12.77], [2.784, 4.686, 11.09]]}}, "run_times": ["melt and quench on a learned NEP in LAMMPS, and an anneal on PET-MAD-S 1.6, 6 runs (100 atoms): 872 to 1,255 s each on 4 vCPUs (AMD EPYC, Intel Xeon).", "r²SCAN+rVV10 relaxation in VASP, 6 runs (100 atoms): 912 to 1,664 s each on 16 vCPUs (AMD EPYC, Intel Xeon).", "r²SCAN response to a field in VASP (100 atoms): 2,265 s on 16 vCPUs (Intel Xeon).", "r²SCAN+rVV10 force constants in VASP (100 atoms): 594 s on 16 vCPUs (Intel Xeon).", "r²SCAN+rVV10 elastic constants in VASP, 6 runs (100 atoms): 892 to 1,407 s each on 16 vCPUs (AMD EPYC, Intel Xeon).", "HSE06 levels in VASP, 4 runs (100 atoms): 155 to 217 s each on 16 vCPUs (AMD EPYC, Intel Xeon).", "r²SCAN optical spectrum in VASP, 4 runs (100 atoms): 414 to 1,736 s each on 16 vCPUs (AMD EPYC, Intel Xeon).", "r²SCAN response to a field in VASP, with no result, 3 runs: 61 to 6,497 s each on 16 vCPUs (AMD EPYC, Intel Xeon)."]}